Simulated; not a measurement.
{"formula": "HfVS4", "space_group": "C2/m", "property": "relaxed structure and formation energy", "method": {"name": "r²SCAN+rVV10", "program": "dft", "known_error": "On layered crystals in our tests, it missed measured formation enthalpies by 0.08 eV per atom and volumes by 1.9% on average. Its competing phases and elements may have used any of our builds. Put on one zero, their energies agreed within 0.13 meV per atom in nine of ten, but about one magnetic run in fifty ended in another state."}, "notes": ["The values with spin–orbit coupling rest on a further run, with no atom moved and the spins started along c. All the others leave it out.", "The hull is built from a list of measured and predicted phases of these elements, in the same method. Most of those were relaxed by a learned potential and then loosely by DFT, which in a few left the potential's cell as it was.", "In our tests the cohesive energies of 22 transition metals missed by 0.4 eV per atom on average, and a compound carries its elements' errors in proportion.", "The states at the Fermi level are averaged over about 0.1 eV.", "A label such as S1 counts that element's sites, in the structure's order.", "The formation energy is relative to hcp Hf, bcc V and orthorhombic S₈.", "Our list of phases has no other structure of this formula, so none was compared.", "Without a U, r²SCAN+rVV10 can turn an insulating sulfide or selenide with moments into a metal, as r²SCAN did GaV₄S₈ in our tests, though most such metals had no gap in HSE06 either.", "r²SCAN+rVV10 can give a metal moments that are too large, or that the real one lacks, and can choose the wrong order."], "caution": "Some of these results are doubtful; see the notes after them.", "values": {"formation_energy_eV_per_atom": -1.355, "energy_above_hull_meV_per_atom": 86, "cohesive_energy_eV_per_atom": 5.34, "band_gap_eV": 0.0, "states_at_fermi_level_per_eV_per_atom": 0.26, "unenhanced_sommerfeld_coefficient_mJ_per_K2_per_mol_of_atoms": 0.61, "density_g_per_cm3": 4.92, "volume_Å3_per_atom": 20.11, "magnetic_order": "ferromagnetic", "kind_of_order_is_decided_in_this_method": false, "net_moment_μB_per_formula_unit": 1.0, "formation_energy_with_spin_orbit_eV_per_atom": -1.355, "band_gap_with_spin_orbit_eV": 0.0, "states_at_fermi_level_with_spin_orbit_per_eV_per_atom": 0.26, "dimensions_of_bonding": 2, "is_polar": false, "nearest_neighbours_Å": {"V–S": 2.4, "Hf–S": 2.51}, "neighbours": {"Hf": "6 S (4 at 2.51 and 2 at 2.52 Å) [HfS₆ octahedron]", "V": "6 S (4 at 2.40 and 2 at 2.41 Å) [VS₆ octahedron]", "S1": "2 V at 2.40 Å and 1 Hf at 2.52 Å", "S2": "1 V at 2.41 Å and 2 Hf at 2.51 Å"}, "shortest_distances_of_other_pairs_Å": {"Hf–V": 3.46, "Hf–Hf": 3.47, "V–V": 3.47}, "lowest_mixture_of_other_formulas": [{"formula": "V5S8", "space_group": "C2/m", "share_of_atoms": 0.433, "formation_energy_eV_per_atom": -1.218, "structure_is_from": "the Materials Project"}, {"formula": "HfS2", "space_group": "P-3m1", "share_of_atoms": 0.3, "formation_energy_eV_per_atom": -1.806, "structure_is_from": "the Materials Project"}, {"formula": "HfS3", "space_group": "P2_1/m", "share_of_atoms": 0.267, "formation_energy_eV_per_atom": -1.393, "structure_is_from": "the Materials Project"}], "energy_above_that_mixture_meV_per_atom": 86}, "structure": {"cell": {"a": 13.039, "b": 3.469, "c": 5.994, "beta": 117.12}, "sites": [["Hf", "2a", 0, 0, 0], ["V", "2d", 0, 0.5, 0.5], ["S", "4i", 0.1206, 0, 0.7704], ["S", "4i", 0.3744, 0, 0.6965]], "relaxed_in": "r²SCAN+rVV10", "before_relaxation": {"source": "a guess, made by putting other elements into a known structure and scaling its cell", "space_group": "C2/m", "cell": {"a": 13.875, "b": 3.506, "c": 6.092, "beta": 116.02}, "sites": [["Hf", "2a", 0, 0, 0], ["V", "2d", 0, 0.5, 0.5], ["S", "4i", 0.1233, 0, 0.7956], ["S", "4i", 0.3799, 0, 0.718]]}}, "notes_on_the_results": {"notes": ["DFT reaches this structure both by itself and after a learned potential has taken the relaxation's first steps. No distortion of lower symmetry was looked for, except any that an order of spins or orbitals brings, so the crystal may be unstable against one.", "Through its 6 S, Hf shares edges with 2 Hf and 4 V. Through its 6 S, V shares edges with 4 Hf and 2 V.", "The strongest bonds, judged by their lengths, form layers, and the shortest contact between those is S–S at 3.48 Å.", "The magnetic order is undecided, since the lowest states are too close to rank with confidence.", "It has no gap, as the valence and conduction bands overlap, by at least 0.35 eV.", "With spin–orbit coupling it has no gap, as the valence and conduction bands, of both spins together, overlap by at least 0.35 eV. Without it there is none, as they overlap by at least 0.35 eV. The two overlaps come from different k-points, so a change in them needn't all be the coupling's."]}, "run_times": {"relaxation_and_ground_state": ["The learned potential PET-OMat, first guess at the structure, which DFT may not use (6 atoms): 7 s on 4 vCPUs (AMD EPYC).", "r²SCAN+rVV10 single point, 5 runs (6 atoms): from 8 s (64 k-points, spin-polarised) to 16 s (240 k-points, spin-polarised, light settings) on 4 vCPUs (AMD EPYC), summing to 57 s.", "r²SCAN+rVV10 single point, 15 runs (spin-polarised, light settings): from 6 s (6 atoms, 288 k-points) to 54 s (24 atoms, 72 k-points) on 16 vCPUs (AMD EPYC), summing to 4.2 min.", "r²SCAN+rVV10 relaxation, 10 runs (spin-polarised): from 8 s (6 atoms, 135 k-points, 2 steps) to 72 s (12 atoms, 384 k-points, 3 steps) on 16 vCPUs (AMD EPYC), summing to 4.6 min.", "r²SCAN+rVV10 single point with band energies, 5 runs (6 atoms, 784 k-points, spin-polarised): from 13 s (bands at 30 k-points) to 22 s (bands at 483 k-points) on 16 vCPUs (AMD EPYC), summing to 80 s.", "r²SCAN+rVV10 single point with density of states (6 atoms, 225 k-points, 1,800-point k-mesh for the density of states, spin-polarised): 9 s on 16 vCPUs (AMD EPYC).", "r²SCAN+rVV10+SOC single point with density of states (6 atoms, 225 k-points, 1,800-point k-mesh for the density of states): 26 s on 16 vCPUs (AMD EPYC).", "r²SCAN+rVV10+SOC single point with band energies (6 atoms, 225 k-points, bands at 18 k-points): 14 s on 16 vCPUs (AMD EPYC).", "Together these used 3.0 vCPU-hours."]}}